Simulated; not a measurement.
{"formula": "RbSn2Br5", "space_group": "I4/mcm", "property": "an insulator's quasiparticle gap, with spin–orbit coupling", "method": {"name": "G₀W₀ with spin–orbit coupling, starting from the crystal as relaxed in r²SCAN+rVV10", "program": "dft", "run_in": "G₀W₀ with spin–orbit coupling", "as_run": ["G₀W₀ from r²SCAN, by the DFT code, on the structure that r²SCAN+rVV10 relaxed in the DFT code, with the screening's full dependence on frequency and without phonons. Each band edge is then moved as spin–orbit coupling moves it in r²SCAN."], "by_quantity": ["band gap, least direct gap: G₀W₀ from r²SCAN, plus r²SCAN's shift by spin–orbit coupling"], "in_general": "One step of many-body perturbation theory corrects the band edges, usually r²SCAN's. With elements beyond Ni, each then moves as spin–orbit coupling moves it in r²SCAN. Excitons and phonons are left out. On 23 heavy-atom crystals it missed measured gaps by 0.2 eV on average and 0.9 at worst, mostly too wide. Beyond those, CsF's was 0.8 too narrow. Copper's filled d levels make gaps about 1 eV too narrow, probably partly because our basis is incomplete. The DFT code calculates the quasiparticle levels, and r²SCAN's with and without the coupling. Our own scripts extrapolate the first in plane waves and k-points, interpolate them onto the crystal's denser bands, and add the coupling's effect.", "caveats": ["No parameter was fitted to measurement, but r²SCAN is G₀W₀'s usual start here because it came nearest to measured gaps in tests, which may have included this crystal."]}, "notes": ["G₀W₀ from r²SCAN, by the DFT code, on the structure that r²SCAN+rVV10 relaxed in the DFT code, with the screening's full dependence on frequency and without phonons. Each band edge is then moved as spin–orbit coupling moves it in r²SCAN."], "caution": "Some of these results are doubtful; see the notes after them.", "structure": {"cell": {"a": 8.355, "c": 14.604}, "sites": [["Rb", "4a", 0, 0, 0.25], ["Sn", "8h", 0.1777, 0.6777, 0], ["Br", "4c", 0, 0, 0], ["Br", "16l", 0.1605, 0.6605, 0.364]], "relaxed_in": "r²SCAN+rVV10", "starting_structure": "a calculated one from the Materials Project"}, "values": {"band_gap_by_G₀W₀_plus_r²SCAN's_shift_by_spin–orbit_coupling_in_eV": 3.87, "least_direct_gap_by_G₀W₀_plus_r²SCAN's_shift_by_spin–orbit_coupling_in_eV": 4.07, "excess_of_the_least_direct_gap_over_the_band_gap_by_G₀W₀_plus_r²SCAN's_shift_by_spin–orbit_coupling_in_eV": 0.2}, "notes_on_the_results": {"notes": ["Band gap in G₀W₀, with spin–orbit coupling: 3.87 eV, indirect, from a point near k = (0.3, 0.3, 1) to the zone-boundary point k = (0, 0, 1). The least direct gap is 4.07 eV, at the zone-boundary point k = (0, 0, 1). Here k is in the reciprocal axes of the conventional cell. Without the coupling the band gap is 3.93 eV. The steps and the error that follow are of that gap.", "In r²SCAN without rVV10, G₀W₀'s two edge states lie 2.56 eV apart. With bare exact exchange in place of r²SCAN's exchange and correlation they would lie 8.5 eV apart, so screening takes back 4.6 eV. The quasiparticles' weights Z are 0.78 at the top and 0.81 at the bottom.", "Convergence: 16 k-points, with the screening and the empty bands cut off at 100 eV, give an unconverged 3.61 eV. Extrapolating the mesh, from 8 and 16 points, changes that by −0.03 eV. Extrapolating the basis, by runs with harder PAW files and cutoffs of up to 260 eV on a coarser mesh, and by a remainder that is fitted to higher cutoffs in small cells, changes it by +0.35 eV. An edge lies between the mesh's points, where the correction is interpolated. The numerical error is about ±0.08 eV, mostly from the basis."], "on_the_method": {"caveats": ["An edge lies between the mesh's points, where the correction is interpolated. The numerical error is about ±0.08 eV, mostly from the basis."], "uncertainty_of_the_calculation": {"band gap": "0.08 eV"}}}, "run_times": {"this_calculation": ["G₀W₀@r²SCAN quasiparticle energies with their ground state, 3 runs (16 atoms): from 15 s (1 k-point, 1,229 bands, 100 eV screening cutoff) to 59 s (2×2×2 k-mesh, 1,229 bands, 100 eV screening cutoff) on 4 vCPUs (AMD EPYC), summing to 1.9 min.", "G₀W₀@r²SCAN quasiparticle energies with their ground state, 2 runs (16 atoms): 19 s (16 k-points, 1,229 bands, 100 eV screening cutoff) and 32 s (1 k-point, 2,591 bands, 165 eV screening cutoff) on 16 vCPUs.", "G₀W₀@r²SCAN quasiparticle energies with their ground state (16 atoms, 1 k-point, 4,990 bands, 260 eV screening cutoff): 2.4 min on 60 vCPUs (Intel Xeon).", "r²SCAN+rVV10 single point with band energies, 2 runs (16 atoms, 16 k-points): 8 s (bands at 3 k-points) and 11 s (bands at 2 k-points) on 4 vCPUs (AMD EPYC).", "r²SCAN single point, 2 runs (16 atoms): 10 s (16 k-points) and 15 s (75 k-points) on 4 vCPUs (AMD EPYC).", "r²SCAN single point with band energies (16 atoms, 16 k-points, bands at 38 k-points): 8 s on 16 vCPUs (AMD EPYC).", "r²SCAN single point with band energies, 5 runs (16 atoms, 16 k-points): from 11 s (bands at 3 k-points) to 17 s (bands at 15 k-points) on 4 vCPUs (AMD EPYC), summing to 69 s.", "r²SCAN+SOC single point with band energies (16 atoms, 16 k-points, with a search for the band edges over many further k-points): 45 s on 16 vCPUs (AMD EPYC).", "Together these used 3.1 vCPU-hours."]}}